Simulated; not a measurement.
{"formula": "Rb2SmHoTe4", "space_group": "P2/m", "property": "band gap", "method": {"name": "HSE06, without phonons or spin–orbit coupling", "program": "our DFT code", "known_error": "In our tests on six semiconductors with 4f electrons in the core, HSE06's gap was narrower than the measured one, mostly an edge of absorption, by 0.35 eV on average and by up to 0.6."}, "notes": ["Spin–orbit coupling, which is left out, may narrow this gap.", "In our tests on 257 tellurides, it took 0.2 eV off the gap in the median, and up to 0.6.", "Real 4f levels can lie within the gap, and absorb light below it.", "The gap with spin–orbit coupling isn't calculated, since our PAW files with 4f electrons in the core are only scalar-relativistic.", "Coordinates of k are in the reciprocal axes of the conventional cell.", "The remaining notes are on the crystal's structure and ground state.", "Sm and Ho are calculated as trivalent, with their 4f electrons held in the core, so those moments and levels are left out. Their PAW files are pslibrary's, regenerated with an added f projector that was set by agreement with VASP.", "Sm's empty 4f level may really lie below the conduction band, and narrow the gap."], "values": {"band_gap_eV": 1.9, "gap_type": "direct", "valence_top_at": "Γ", "conduction_bottom_at": "Γ", "least_direct_gap_eV": 1.9, "band_gap_with_spin_orbit_eV": null}, "structure": {"cell": {"a": 7.809, "b": 4.506, "c": 8.831, "beta": 107.13}, "sites": [["Rb", "1a", 0, 0, 0], ["Rb", "1e", 0.5, 0.5, 0], ["Sm", "1f", 0, 0.5, 0.5], ["Ho", "1g", 0.5, 0, 0.5], ["Te", "2m", 0.24, 0, 0.7044], ["Te", "2n", 0.2712, 0.5, 0.2982]], "relaxed_in": "r²SCAN+rVV10", "starting_structure": "a calculated one from the Alexandria database"}, "ground_state": {"method": "r²SCAN+rVV10", "program": "our DFT code", "energy_above_hull_meV_per_atom": 2, "band_gap_eV": 1.54, "magnetic_order_without_4f_moments": "none"}, "notes_on_the_results": {"notes": ["The conduction bands are as low at the zone-boundary point k = (0.5, 0.5, −0.5), to within 0.01 eV."]}, "run_times": {"this_property": ["Our DFT code, HSE06 single point with band energies (8 atoms, 45 k-points, bands at 4 k-points): 3.2 min on 16 vCPUs (Intel Xeon)."]}}